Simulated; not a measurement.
{"material": "amorphous SiO₂/largely crystalline HfO₂ with an oxide layer of 50% Ba and 50% La, at 3.6×10¹⁴ cations/cm²", "family": "thinner and thicker dipole layers between amorphous silica and largely crystalline hafnia", "design": {"dopant": "La", "codopant": "Ba", "share": 50, "cations": 4}, "added_cations_1e14_per_cm2": {"Ba": 1.81, "La": 1.81}, "method": "Learned potentials made this structure. NEP89 quenched the two films, and PET-MAD relaxed them, and then, with every mass set to 25 u, melted the middle of the stack at 5000 K, held it at 3200 K for 4.5 ps, cooled it to 1400 K in 9 ps and then to 100 K, and relaxed it. r²SCAN at 500 eV (PAW, Γ point, dipole correction) then relaxed it for up to 12 steps, towards 0.12 eV/Å. Atoms tagged 0 stayed where the potentials put them, and those tagged 2 moved as one body. The undoped stacks' and crystalline oxides' values were calculated beforehand in the DFT code, with the same PAW files. A threshold shift is the vacuum step of a blank, which is the same stack with a layer of HfO₂, less this stack's. The blank's layer has as many cations as this one. What HSE06 adds to the blank is taken from a blank with eight. No cell was tested for whether bonds still join the silica to the hafnia.", "check_against_measurements": "At this dose the method failed its check. With La, Al and Y, mean shifts from the blank were 0.165 V off, where predicting no shift gives 0.166, though the three came out in the measured order. From the stack with no layer, which wasn't the check's zero, they were 0.05 V off. The measured values were interpolated or scaled from other doses, and the other elements and quantities are unchecked at this one. No measured shift was compared for Ba. Measured with La alone, in other stacks: −55 mV for each 10¹⁴/cm² (Suarez-Segovia et al., IEEE Electron Device Letters), and −0.35 V from a cap of unknown dose (Sato et al., VLSI Symposium 2008).", "limits": "There is no silicon channel, gate metal or fixed charge, and the layer was put at the interface by hand. The potentials have no explicit long-range electrostatics. PET-MAD's energies favour large dipoles more than r²SCAN's do, so it probably exaggerates differences between layers. The slab's free faces can set its gap. The melt's height is fixed by an assumed volume for each oxide, which the added thickness mostly repeats.", "note": "This is one small glass. Its step scatters from glass to glass by 0.6 to 1.2 V, depending on the layer, so only the mean of many is a prediction. A state's shares are as the DFT code divides it among the atoms, and another division would give other shares.", "zero_of_the_shifts": "The blank only adds HfO₂ to HfO₂, which should shift nothing, yet its vacuum step lies 0.21 ± 0.05 V from that of the stack with no layer, for an unknown cause. So the zero of these shifts is unsure by about that much, and those from the blank were mostly more negative than the measured ones.", "threshold_shift_of_all_cells_V": {"mean": -0.642, "standard_error": 0.069, "cells": 128, "mean_from_the_stack_with_no_layer": -0.429}, "r2SCAN": {"vacuum_step_hafnia_less_silica_eV": -1.446, "slab_gap_eV": 4.046, "highest_filled_state_shares": {"Si": 0.01, "O": 0.91, "Hf": 0.03, "Ba": 0.01, "La": 0.04}, "lowest_empty_state_shares": {"Si": 0.0, "O": 0.4, "Hf": 0.6, "Ba": 0.0, "La": 0.0}, "threshold_shift_V": -0.718, "largest_force_left_eV_per_angstrom": 0.084, "dopants": {"Ba": {"effective_coordination_number": 5.98, "oxygen_bond_angstrom": 2.732, "share_of_its_oxygens_on_Si": 0.5, "share_of_its_oxygens_on_Hf": 0.57}, "La": {"effective_coordination_number": 5.11, "oxygen_bond_angstrom": 2.425, "share_of_its_oxygens_on_Si": 0.42, "share_of_its_oxygens_on_Hf": 0.67}}, "Si_O_Si_bridges": 43, "oxygens_on_one_Si": 10, "O_O_bonds": 0}, "structure_from_the_learned_potentials": {"cell_angstrom": [10.5, 10.5, 28.0], "elements": "Si Si O O Si O Si O O O O O Si O O O Si O O O O Si O O Si O O O O O Si O O O O O O Si O O Si O O O Si O O O O O O Si O Si O O O Si O Si Si O Si Si Si Si Si O Si O Si O O O O Hf O Hf O O Hf O O Hf Hf Hf O Hf Hf O Hf O O O O O O O O Hf Hf O O O Hf Hf O Hf O O O O O Hf O O Hf Hf O O O Hf O O O O O Hf O O O Hf Hf O O O O Hf Hf Hf O O O O O Ba O O O La Ba La O", "tags": "111011001010100101001111001110011000111011100111001000000111101000000110222122221111121121111222212122212212221121122211112111211122212211212121111111111", "positions_angstrom": [[5.448, 3.808, 17.887], [10.319, 5.196, 11.206], [9.493, 8.015, 9.771], [8.092, 8.083, 7.735], [0.168, 2.723, 9.055], [7.78, 8.8, 13.744], [3.524, 4.917, 7.761], [3.116, 3.634, 6.816], [0.202, 9.615, 11.367], [4.098, 6.416, 5.269], [3.891, 2.73, 11.278], [0.769, 2.7, 5.84], [0.437, 8.234, 10.469], [2.774, 8.664, 6.239], [2.64, 6.227, 7.402], [7.527, 1.61, 9.828], [5.498, 5.743, 5.901], [0.214, 4.022, 10.099], [1.29, 6.825, 5.313], [4.812, 10.078, 5.833], [4.351, 8.244, 10.127], [4.718, 3.44, 10.023], [0.577, 6.666, 11.016], [3.281, 0.087, 10.788], [6.309, 0.128, 6.027], [5.06, 5.32, 7.408], [5.444, 8.512, 12.512], [4.526, 6.207, 12.005], [3.624, 4.436, 9.311], [6.863, 2.955, 7.47], [2.055, 2.389, 6.796], [5.118, 2.167, 9.098], [1.801, 8.622, 9.66], [10.346, 6.828, 7.654], [1.585, 2.335, 8.354], [8.13, 5.674, 8.748], [1.336, 1.572, 11.671], [7.587, 1.319, 11.455], [6.871, 2.365, 12.428], [6.619, 6.899, 5.845], [0.018, 0.745, 11.2], [10.254, 1.289, 9.696], [6.608, 6.873, 10.602], [3.594, 10.123, 8.268], [2.75, 7.057, 6.008], [8.631, 5.196, 11.218], [6.144, 4.299, 10.257], [7.032, 10.325, 11.69], [6.418, 1.572, 5.268], [9.166, 7.465, 5.413], [9.192, 1.304, 11.983], [3.431, 10.082, 6.662], [10.021, 4.987, 5.903], [7.791, 7.989, 6.128], [2.642, 0.963, 6.298], [6.151, 4.342, 5.294], [6.517, 0.387, 7.612], [5.223, 7.46, 11.275], [0.441, 3.996, 15.353], [3.265, 9.387, 9.697], [2.968, 1.394, 11.717], [9.66, 3.036, 7.823], [7.31, 5.454, 10.206], [9.029, 7.041, 8.574], [10.364, 6.546, 6.043], [6.956, 3.012, 5.837], [6.589, 1.735, 8.498], [8.534, 3.008, 5.441], [9.867, 3.431, 6.248], [0.24, 4.854, 12.735], [6.55, 9.618, 13.086], [7.341, 9.453, 5.575], [5.989, 7.332, 22.726], [8.381, 9.081, 20.719], [3.182, 0.331, 22.674], [1.395, 5.431, 14.352], [5.66, 2.082, 20.915], [9.798, 0.328, 21.204], [5.988, 0.332, 22.726], [3.132, 9.083, 20.717], [0.369, 7.534, 17.244], [2.786, 6.904, 14.266], [9.428, 7.22, 18.918], [3.078, 2.045, 18.507], [4.541, 5.824, 13.966], [7.133, 9.081, 22.304], [1.78, 7.557, 18.753], [8.218, 1.85, 18.636], [4.547, 7.332, 21.199], [3.633, 5.815, 16.982], [0.418, 0.361, 17.462], [0.93, 5.607, 17.491], [7.141, 0.238, 18.344], [5.66, 5.581, 20.914], [3.131, 2.083, 20.717], [0.74, 0.328, 22.73], [3.131, 5.585, 20.717], [3.175, 4.352, 14.16], [8.43, 3.833, 22.678], [8.071, 5.464, 18.452], [1.885, 5.579, 22.304], [5.989, 3.833, 22.728], [0.41, 9.08, 20.916], [5.645, 7.114, 15.208], [7.134, 5.581, 22.304], [1.884, 2.079, 22.304], [1.522, 9.265, 16.853], [7.134, 2.081, 22.305], [0.739, 3.83, 22.732], [3.18, 3.831, 22.672], [9.485, 1.944, 17.063], [4.311, 7.35, 19.109], [8.381, 2.083, 20.72], [5.109, 7.157, 17.17], [8.798, 5.297, 16.715], [3.181, 7.332, 22.675], [9.797, 7.329, 21.204], [4.548, 3.833, 21.2], [1.784, 0.369, 18.894], [9.43, 3.866, 18.983], [4.662, 2.742, 16.953], [2.628, 5.658, 18.65], [0.409, 5.58, 20.918], [4.254, 0.415, 19.08], [6.055, 4.469, 14.204], [9.41, 9.108, 16.986], [0.408, 2.08, 20.919], [3.066, 9.208, 18.584], [4.338, 3.896, 19.097], [0.117, 6.943, 15.297], [0.741, 7.329, 22.729], [1.886, 9.078, 22.303], [9.797, 3.829, 21.205], [1.613, 1.939, 16.965], [8.43, 7.332, 22.679], [8.43, 0.33, 22.677], [4.228, 8.946, 16.992], [8.176, 9.085, 18.599], [4.548, 0.333, 21.201], [0.314, 3.67, 17.298], [5.659, 9.082, 20.914], [9.626, 0.248, 19.092], [8.381, 5.584, 20.719], [7.119, 7.59, 17.726], [3.316, 1.134, 13.246], [8.631, 3.561, 13.916], [1.839, 3.702, 18.746], [6.888, 3.309, 18.488], [6.087, 5.298, 17.618], [4.989, 2.439, 14.168], [3.4, 9.345, 14.574], [8.113, 7.4, 15.344], [5.809, 0.1, 14.122]]}, "structure_after_r2SCAN": {"cell_angstrom": [10.5, 10.5, 28.0], "elements": "Si Si O O Si O Si O O O O O Si O O O Si O O O O Si O O Si O O O O O Si O O O O O O Si O O Si O O O Si O O O O O O Si O Si O O O Si O Si Si O Si Si Si Si Si O Si O Si O O O O Hf O Hf O O Hf O O Hf Hf Hf O Hf Hf O Hf O O O O O O O O Hf Hf O O O Hf Hf O Hf O O O O O Hf O O Hf Hf O O O Hf O O O O O Hf O O O Hf Hf O O O O Hf Hf Hf O O O O O Ba O O O La Ba La O", "tags": "111011001010100101001111001110011000111011100111001000000111101000000110222122221111121121111222212122212212221121122211112111211122212211212121111111111", "positions_angstrom": [[5.528, 3.341, 17.595], [10.31, 5.127, 11.167], [9.498, 7.992, 9.78], [8.092, 8.083, 7.735], [0.16, 2.674, 9.04], [7.845, 8.554, 13.488], [3.524, 4.917, 7.761], [3.116, 3.634, 6.816], [0.262, 9.544, 11.358], [4.098, 6.416, 5.269], [3.89, 2.642, 11.249], [0.769, 2.7, 5.84], [0.457, 8.167, 10.452], [2.774, 8.664, 6.239], [2.64, 6.227, 7.402], [7.571, 1.585, 9.781], [5.498, 5.743, 5.901], [0.198, 3.964, 10.068], [1.29, 6.825, 5.313], [4.812, 10.078, 5.833], [4.344, 8.157, 9.999], [4.711, 3.401, 10.016], [0.572, 6.597, 10.997], [3.281, -0.016, 10.766], [6.309, 0.128, 6.027], [5.06, 5.32, 7.408], [5.424, 8.396, 12.374], [4.492, 6.077, 11.812], [3.629, 4.41, 9.304], [6.863, 2.955, 7.47], [2.055, 2.389, 6.796], [5.118, 2.135, 9.088], [1.799, 8.549, 9.609], [10.346, 6.828, 7.654], [1.585, 2.335, 8.354], [8.13, 5.674, 8.748], [1.354, 1.512, 11.632], [7.614, 1.179, 11.373], [6.881, 2.182, 12.361], [6.619, 6.899, 5.845], [0.053, 0.666, 11.155], [10.278, 1.215, 9.653], [6.617, 6.822, 10.531], [3.594, 10.123, 8.268], [2.75, 7.057, 6.008], [8.625, 5.151, 11.203], [6.154, 4.238, 10.245], [7.072, 10.171, 11.529], [6.418, 1.572, 5.268], [9.166, 7.465, 5.413], [9.208, 1.176, 11.932], [3.431, 10.082, 6.662], [10.021, 4.987, 5.903], [7.791, 7.989, 6.128], [2.642, 0.963, 6.298], [6.151, 4.342, 5.294], [6.517, 0.387, 7.612], [5.196, 7.355, 11.139], [0.544, 3.487, 15.081], [3.259, 9.319, 9.648], [2.979, 1.3, 11.682], [9.66, 3.036, 7.823], [7.314, 5.399, 10.178], [9.029, 7.041, 8.574], [10.364, 6.546, 6.043], [6.956, 3.012, 5.837], [6.589, 1.735, 8.498], [8.534, 3.008, 5.441], [9.867, 3.431, 6.248], [0.246, 4.692, 12.652], [6.612, 9.427, 12.916], [7.341, 9.453, 5.575], [6.044, 6.824, 22.421], [8.436, 8.573, 20.414], [3.236, -0.177, 22.369], [1.462, 5.078, 14.241], [5.714, 1.574, 20.61], [9.853, -0.18, 20.9], [6.043, -0.176, 22.422], [3.186, 8.575, 20.412], [0.397, 7.034, 17.002], [2.807, 6.595, 14.148], [9.484, 6.722, 18.622], [3.147, 1.532, 18.217], [4.551, 5.55, 13.742], [7.187, 8.573, 21.999], [1.821, 7.03, 18.497], [8.304, 1.364, 18.327], [4.602, 6.824, 20.895], [3.736, 5.332, 16.661], [0.48, -0.14, 17.164], [1.06, 5.113, 17.113], [7.218, -0.23, 17.994], [5.714, 5.073, 20.609], [3.186, 1.575, 20.412], [0.794, -0.18, 22.425], [3.186, 5.077, 20.413], [3.238, 4.045, 13.929], [8.484, 3.324, 22.374], [8.132, 4.962, 18.143], [1.939, 5.071, 22.0], [6.043, 3.325, 22.423], [0.464, 8.572, 20.612], [5.685, 6.841, 14.941], [7.188, 5.073, 22.0], [1.939, 1.571, 22.0], [1.569, 8.749, 16.61], [7.188, 1.572, 22.0], [0.794, 3.322, 22.428], [3.234, 3.323, 22.368], [9.572, 1.456, 16.758], [4.352, 6.835, 18.811], [8.435, 1.575, 20.415], [5.184, 6.712, 16.889], [8.843, 4.795, 16.413], [3.235, 6.824, 22.371], [9.851, 6.821, 20.9], [4.602, 3.324, 20.896], [1.824, -0.118, 18.616], [9.515, 3.365, 18.678], [4.752, 2.29, 16.64], [2.728, 5.172, 18.332], [0.463, 5.071, 20.613], [4.306, -0.089, 18.78], [6.098, 4.272, 14.04], [9.448, 8.628, 16.696], [0.463, 1.572, 20.615], [3.08, 8.7, 18.301], [4.425, 3.387, 18.801], [0.081, 6.518, 15.059], [0.795, 6.821, 22.424], [1.94, 8.57, 21.999], [9.851, 3.321, 20.901], [1.714, 1.414, 16.662], [8.484, 6.824, 22.374], [8.485, -0.178, 22.372], [4.273, 8.486, 16.748], [8.216, 8.615, 18.299], [4.603, -0.175, 20.897], [0.423, 3.155, 17.007], [5.714, 8.574, 20.609], [9.685, -0.244, 18.793], [8.435, 5.076, 20.415], [7.172, 7.121, 17.442], [3.337, 0.946, 13.188], [8.702, 3.296, 13.848], [1.933, 3.212, 18.44], [6.976, 2.822, 18.148], [6.149, 4.835, 17.349], [5.067, 2.192, 14.062], [3.507, 9.062, 14.369], [8.157, 7.038, 14.986], [5.918, -0.124, 14.006]]}, "run_times": ["melt and quench of 2 cells with the learned potential PET-MAD, 64 runs (153 atoms): 1,863 to 4,908 s each on 4 vCPUs (AMD EPYC, Intel Xeon).", "r²SCAN relaxation, 128 runs (153 atoms): 119 to 816 s each on 16 vCPUs (AMD EPYC, Intel Xeon).", "HSE06 single point, 4 runs (153 atoms): 329 to 444 s each on 16 vCPUs (AMD EPYC)."]}